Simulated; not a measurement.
{"formula": "Mg8Pd2Ag", "space_group": "Cm", "property": "relaxed structure and formation energy", "method": {"name": "r²SCAN", "program": "dft", "known_error": "On alloys and other crystals with few anions or none in our tests, it missed measured formation enthalpies by 0.05 eV per atom and volumes by 1.5% on average. Its competing phases and elements may have used any of our builds. Put on one zero, their energies agreed within 0.13 meV per atom in nine of ten, but about one magnetic run in fifty ended in another state."}, "notes": ["A learned potential took the relaxation's first steps, and DFT finished it. No distortion of lower symmetry was looked for, except any that an order of spins or orbitals brings, so the crystal may be unstable against one.", "The hull is built from a list of measured and predicted phases of these elements, in the same method. Most of those were relaxed by a learned potential and then loosely by DFT, which in a few left the potential's cell as it was.", "In our tests the cohesive energies of 22 transition metals missed by 0.4 eV per atom on average, and a compound carries its elements' errors in proportion.", "The states at the Fermi level are averaged over about 0.1 eV.", "A label such as Mg1 counts that element's sites, in the structure's order.", "The formation energy is relative to hcp Mg, fcc Pd (ferromagnetic in r²SCAN, unlike the real metal; the moments lower that metal by about 10 meV per Pd atom) and fcc Ag.", "Our list of phases has no other structure of this formula, so none was compared."], "values": {"formation_energy_eV_per_atom": -0.316, "energy_above_hull_meV_per_atom": 34, "cohesive_energy_eV_per_atom": 2.57, "band_gap_eV": 0.0, "states_at_fermi_level_per_eV_per_atom": 0.33, "unenhanced_sommerfeld_coefficient_mJ_per_K2_per_mol_of_atoms": 0.79, "density_g_per_cm3": 4.07, "volume_Å3_per_atom": 19.11, "magnetic_order": "none", "dimensions_of_bonding": 3, "is_polar": true, "nearest_neighbours_Å": {"Mg–Pd": 2.67, "Mg–Ag": 2.77}, "neighbours": {"Mg1 and Mg8": "1 Ag at 2.78 Å, 2 Pd at 2.82 to 2.94 Å and 8 Mg at 2.91 to 3.34 Å", "Mg2": "3 Pd (1 at 2.72 and 2 at 2.87 Å) and 8 Mg at 3.01 to 3.34 Å", "Mg3": "1 Pd at 2.71 Å, 8 Mg at 2.96 to 3.16 Å and 2 Ag at 2.97 Å", "Mg4": "2 Pd at 2.69 and 2.70 Å, 2 Ag at 2.95 Å and 8 Mg at 2.99 to 3.31 Å", "Mg5": "2 Pd at 2.71 and 3.37 Å, 2 Ag at 2.80 Å and 6 Mg (2 at 2.99, 2 at 3.01 and 2 at 3.11 Å)", "Mg6": "3 Pd (1 at 2.72 and 2 at 2.77 Å), 6 Mg at 2.93 to 3.07 Å and 1 Ag at 3.47 Å", "Mg7": "3 Pd (1 at 2.67 and 2 at 2.93 Å), 1 Ag at 2.77 Å and 8 Mg at 2.91 to 3.31 Å [distorted cuboctahedron]", "Pd1": "11 Mg (9 at 2.70 to 2.94 and 2 at 3.37 to 3.39 Å)", "Pd2": "8 Mg at 2.67 to 2.87 Å [distorted cube]", "Ag": "11 Mg (9 at 2.77 to 2.97 and 2 at 3.43 to 3.47 Å)"}, "lowest_mixture_of_other_formulas": [{"formula": "Mg26Pd7", "space_group": "Fm-3", "share_of_atoms": 0.5, "formation_energy_eV_per_atom": -0.366, "structure_is_by_analogy": true}, {"formula": "Mg4PdAg", "space_group": "F-43m", "share_of_atoms": 0.455, "formation_energy_eV_per_atom": -0.352, "structure_is_by_analogy": true}, {"formula": "Mg2Ag", "space_group": "Fd-3m", "share_of_atoms": 0.045, "formation_energy_eV_per_atom": -0.16, "structure_is_from": "Alexandria"}], "energy_above_that_mixture_meV_per_atom": 34}, "structure": {"cell": {"a": 15.009, "b": 4.597, "c": 6.554, "beta": 111.62}, "sites": [["Mg", "2a", 0, 0, 0], ["Mg", "2a", 0.047, 0, 0.54], ["Mg", "2a", 0.2007, 0, 0.0229], ["Mg", "2a", 0.3551, 0, 0.8358], ["Mg", "2a", 0.4132, 0, 0.3426], ["Mg", "2a", 0.6272, 0, 0.2155], ["Mg", "2a", 0.6848, 0, 0.6948], ["Mg", "2a", 0.8386, 0, 0.525], ["Pd", "2a", 0.2083, 0, 0.4429], ["Pd", "2a", 0.5231, 0, 0.7761], ["Ag", "2a", 0.8345, 0, 0.0977]], "relaxed_in": "r²SCAN", "before_relaxation": {"source": "a calculated one from the Alexandria database", "space_group": "Cm", "cell": {"a": 15.235, "b": 4.606, "c": 6.655, "beta": 112.8}, "sites": [["Mg", "2a", 0, 0, 0], ["Mg", "2a", 0.0449, 0, 0.5439], ["Mg", "2a", 0.2014, 0, 0.0328], ["Mg", "2a", 0.3556, 0, 0.8437], ["Mg", "2a", 0.4113, 0, 0.3525], ["Mg", "2a", 0.6239, 0, 0.2229], ["Mg", "2a", 0.6843, 0, 0.7016], ["Mg", "2a", 0.8341, 0, 0.5253], ["Pd", "2a", 0.2054, 0, 0.4496], ["Pd", "2a", 0.5239, 0, 0.7832], ["Ag", "2a", 0.8374, 0, 0.1038]]}}, "notes_on_the_results": {"notes": ["No moments survive from a start with parallel spins."]}, "run_times": {"relaxation_and_ground_state": ["The learned potential PET-MAD, first guess at the structure, which DFT may not use (11 atoms): 12 s on 4 vCPUs (AMD EPYC).", "r²SCAN single point, 2 runs (11 atoms): 22 s (48 k-points, spin-polarised) and 30 s (160 k-points, light settings) on 4 vCPUs (Intel Xeon).", "r²SCAN single point, 2 runs (11 atoms): 13 s (160 k-points, spin-polarised, light settings) and 19 s (432 k-points) on 16 vCPUs (Intel Xeon).", "r²SCAN relaxation, 2 runs (11 atoms, 5 steps): 12 s (200 k-points) and 42 s (432 k-points) on 16 vCPUs (Intel Xeon).", "r²SCAN single point with band energies (11 atoms, 243 k-points, bands at 282 k-points): 31 s on 16 vCPUs (Intel Xeon).", "Together these used 35 vCPU-minutes."]}}